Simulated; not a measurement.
{"formula": "BaNiO2", "space_group": "Cmcm", "property": "relaxed structure and formation energy", "method": {"name": "r²SCAN+U (U = 2.4 eV on Ni)", "program": "dft", "known_error": "On oxides and halides with a U in our tests, it missed measured formation enthalpies by 0.03 eV per atom and volumes by 1% on average. Its competing phases and elements may have used one too. Put on one zero, their energies agreed within 0.13 meV per atom in nine of ten, but about one magnetic run in fifty ended in another state."}, "notes": ["A learned potential took the relaxation's first steps, and DFT finished it. No distortion of lower symmetry was looked for, except any that an order of spins or orbitals brings, so the crystal may be unstable against one.", "The hull is built from a list of measured and predicted phases of these elements, in the same method. Most of those were relaxed by a learned potential and then loosely by DFT, which in a few left the potential's cell as it was.", "The energies of the metals with a U, and of O₂, F₂ and Cl₂, each have a shift that is fitted to measured formation enthalpies.", "The formation energy is relative to bcc Ba, Ni's fitted energy and O₂'s fitted energy.", "In a compound of low-spin Fe, Co or Ni without moments, the gap in r²SCAN+U can be too wide as well as too narrow."], "values": {"formation_energy_eV_per_atom": -2.011, "energy_above_hull_meV_per_atom": 22, "band_gap_eV": 1.71, "gap_is_direct": true, "least_direct_gap_eV": 1.71, "density_g_per_cm3": 6.03, "volume_Å3_per_atom": 15.7, "magnetic_order": "none", "dimensions_of_bonding": 3, "is_polar": false, "nearest_neighbours_Å": {"Ni–O": 1.88, "Ba–O": 2.7}, "neighbours": {"Ba": "8 O (2 at 2.70, 2 at 2.75 and 4 at 2.95 Å) [distorted BaO₈ cube]", "Ni": "4 O at 1.88 Å and 2 Ni at 2.37 Å [NiO₄ square, angles 84 to 96°]", "O": "2 Ni at 1.88 Å (78° apart) and 4 Ba (1 at 2.70, 1 at 2.75 and 2 at 2.95 Å)"}, "shortest_distances_of_other_pairs_Å": {"Ba–Ni": 3.4, "Ba–Ba": 3.71}, "lowest_mixture_of_other_formulas": [{"formula": "BaO", "space_group": "Fm-3m", "share_of_atoms": 0.5, "formation_energy_eV_per_atom": -2.833, "structure_is_from": "the Materials Project"}, {"formula": "NiO", "space_group": "Fm-3m", "share_of_atoms": 0.5, "formation_energy_eV_per_atom": -1.234, "structure_is_from": "the Materials Project"}], "energy_above_that_mixture_meV_per_atom": 22}, "measured": ["Measured: volume 15.66 Å³/atom (diffraction).", "Measured: volume 15.58 Å³/atom (diffraction)."], "structure": {"cell": {"a": 5.73, "b": 9.23, "c": 4.749}, "sites": [["Ba", "4c", 0, 0.3456, 0.25], ["Ni", "4a", 0, 0, 0], ["O", "8g", 0.2196, 0.0804, 0.25]], "relaxed_in": "r²SCAN+U (U = 2.4 eV on Ni)", "before_relaxation": {"source": "a calculated one from the Materials Project", "space_group": "Cmcm", "cell": {"a": 5.822, "b": 9.324, "c": 4.782}, "sites": [["Ba", "4c", 0, 0.3462, 0.25], ["Ni", "4a", 0, 0, 0], ["O", "8g", 0.2195, 0.0813, 0.25]]}}, "notes_on_the_results": {"notes": ["Through its 8 O, Ba shares faces with 2 Ba, edges with 6 Ba and 6 Ni, and corners with 4 Ba and 4 Ni. Through its 4 O, Ni shares edges with 6 Ba and 2 Ni, and corners with 4 Ba.", "Another structure of this formula, one built by analogy with a form of BaCoO₂, in space group P3_121, lies 30 meV per atom above the crystal.", "The relaxed crystal is itself among the listed phases, one from the Materials Project, and the Materials Project or the COD lists a sample in its space group.", "No lower state came from starting with parallel or opposed spins.", "Occupations of the d shells' natural orbitals, out of 1 for each spin, with U = 2.4 eV on Ni: Ni, 0.99 × 3, 0.91, 0.40 in both spins.", "The band gap is direct, at Γ."]}, "run_times": {"relaxation_and_ground_state": ["r²SCAN+U single point, 12 runs: from 6 s (8 atoms, 75 k-points, light settings) to 31 s (16 atoms, 75 k-points, spin-polarised, light settings) on 4 vCPUs, summing to 3.5 min.", "r²SCAN+U relaxation (8 atoms, 72 k-points, 6 steps): 8 s on 4 vCPUs (Intel Xeon).", "r²SCAN+U single point with band energies, 2 runs (8 atoms, 300 k-points): 10 s (bands at 16 k-points) and 23 s (bands at 100 k-points) on 4 vCPUs (Intel Xeon).", "Together these used 17 vCPU-minutes."]}}